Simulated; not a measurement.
{"formula": "La2Ni2O5", "space_group": "P4_2/m", "property": "band gap", "method": {"name": "HSE06, without phonons or spin–orbit coupling, but for the values that name the coupling", "program": "dft", "known_error": "In our tests on eight compounds of Cr, Fe, Co or Ni without moments, HSE06's gap was always wider than the measured one, by 0.5 to 2.3 eV, about as much as it lay above plain r²SCAN's."}, "notes": ["If this gap lies between the filled and the empty d levels of Ni, HSE06 may overstate it, since in pyrite it sets such levels over 1 eV farther apart than GW does (Zhang and Jiang, 2021, Front. Chem. 9, 747972).", "HSE06's band edges were sought on its k-mesh, at points where the ground state's bands lie at or near their edges, and where its own levels pointed to a narrower gap. So a place that symmetry doesn't fix is usually taken from those bands, and is only rough.", "Coordinates of k are in the reciprocal axes of the conventional cell."], "caution": "The crystal's structure or ground state is in some doubt; see the notes after the results.", "structure": {"cell": {"a": 6.631, "c": 5.386}, "sites": [["La", "4j", 0.1089, 0.27, 0], ["Ni", "4j", 0.4124, 0.6734, 0], ["O", "2e", 0, 0, 0.25], ["O", "8k", 0.2233, 0.5879, 0.2443]], "relaxed_in": "r²SCAN+U (U = 2.4 eV on Ni)", "starting_structure": "a guess, made by putting other elements into another crystal's structure, and relaxing or resizing it with learned potentials"}, "values": {"band_gap_eV": 3.31, "gap_type": "indirect, but nearly direct", "valence_top_at": "near k = (0, 0, 0.33)", "conduction_bottom_at": "R", "least_direct_gap_eV": 3.32, "least_direct_gap_at": "R", "band_gap_with_spin_orbit_eV": 3.31}, "ground_state": {"method": "r²SCAN+U", "program": "dft", "energy_above_hull_meV_per_atom": 148, "band_gap_eV": 1.91, "magnetic_order": "none"}, "notes_on_the_results": {"notes": ["Spin–orbit coupling doesn't change the gap in r²SCAN on this structure, and so is taken not to change HSE06's.", "The remaining notes are on the crystal's structure and ground state.", "Another structure of this formula, one from the Materials Project in space group Ima2, lies 72 meV per atom below the crystal.", "Another structure of this formula, one from the Materials Project in space group C2/c, lies 56 meV per atom below the crystal."]}, "run_times": {"this_property": ["HSE06 single point with band energies (18 atoms, 54 k-points, bands at 6 k-points): 22 s on 16 vCPUs (AMD EPYC).", "r²SCAN single point, 2 runs (18 atoms): 8 s (48 k-points) and 15 s (160 k-points) on 4 vCPUs (AMD EPYC).", "r²SCAN single point with band energies (18 atoms, 48 k-points, bands at 63 k-points): 9 s on 16 vCPUs (AMD EPYC).", "r²SCAN single point with band energies (18 atoms, 48 k-points, bands at 18 k-points): 10 s on 4 vCPUs (AMD EPYC).", "r²SCAN+SOC single point with band energies (18 atoms, 48 k-points, with a search for the band edges over many further k-points): 12 s on 16 vCPUs (AMD EPYC).", "Together these used 14 vCPU-minutes.", "Of these, the runs added for a hybrid functional (methods run: HSE06) used 5.9 vCPU-minutes.", "Of these, the runs added for a study of the band edges with spin–orbit coupling (methods run: r²SCAN, r²SCAN+SOC) used 7.8 vCPU-minutes.", "A calculation may also rest on runs that weren't added for it."]}}